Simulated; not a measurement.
{"formula": "ZrPd7", "space_group": "Fm-3m", "property": "orbital make-up of the electronic states", "method": {"name": "r²SCAN, with Löwdin's projections of the states", "program": "our DFT code", "known_error": "In our tests on 61 crystals, our DFT code and VASP agreed within 0.05 eV on a centre and 1 point on a share nine times in ten, but another choice of orbitals often changes a share by 10 to 60% of itself, and typically moves a centre by 0.1 eV, or by 0.3 for an early metal's d and 0.7 for a metal's p."}, "notes": ["Our DFT code projects the states on free atoms' orbitals, made orthogonal by Löwdin's method, and our own script averages over energy, so counts and shares are approximate.", "A shell's centre is the mean energy of the middle 80% of its filled states, over all its element's atoms, and its marks are the means around their 10% and 90% points. Its count includes its share of the bonds, so a formally empty shell has one too.", "Energies are from the Fermi level, and states are counted down to −12 eV, or −17 for Zr 4d. A shell may have gaps between its marks, so its centre is a mean and needn't be a level. Weight in a distant band can pull a mark far out, and the centre too.", "Densities of states are of both spins, and are converged to about 5%, except beside narrow peaks and in dips. Those at the Fermi level are averaged over about 0.1 eV, so beside a steep edge they take in its tail.", "The rest of the states lies in shells that aren't named, such as most elements' outer s, or in no orbital, as between the atoms. Most metals' empty p shells aren't projected on, so their neighbours' counts and shares take in part of that weight."], "caution": "The crystal's structure or ground state is in some doubt; see the notes after the results.", "values": {"filled_shells": {"Zr 4d": {"electrons_per_atom": 2.7, "centre_eV": -3.46, "lower_mark_eV": -5.1, "upper_mark_eV": -1.1}, "Pd 4d": {"electrons_per_atom": 9.3, "centre_eV": -2.75, "lower_mark_eV": -4.7, "upper_mark_eV": -0.7}}, "states_at_the_fermi_level_per_eV_per_atom": 0.62, "mean_states_per_eV_per_atom_in_ranges_from_the_fermi_level": {"−1.5 to 0 eV": 1.35, "−0.3 to 0 eV": 1.03, "0 to 0.3 eV": 0.52, "0 to 1.5 eV": 0.37}, "shares_at_the_fermi_level_percent": {"Pd 4d": 76, "Zr 4d": 7, "the rest": 17}, "states_at_the_fermi_level_per_eV_per_atom_of_its_element": {"Zr 4d": 0.37, "Pd 4d": 0.54}}, "structure": {"cell": {"a": 7.911}, "sites": [["Zr", "4a", 0, 0, 0], ["Pd", "4b", 0.5, 0.5, 0.5], ["Pd", "24d", 0, 0.25, 0.25]], "relaxed_in": "r²SCAN", "starting_structure": "a calculated one from the Alexandria database"}, "ground_state": {"method": "r²SCAN", "program": "our DFT code", "energy_above_hull_meV_per_atom": 56, "magnetic_order": "none"}, "notes_on_the_results": {"notes": ["Within 1.5 eV of the Fermi level the density of states, per eV and atom and averaged over about 0.1 eV, is highest (1.84) at −1.45 eV. Within 1.5 eV of the Fermi level it is lowest (0.15) at +1.10 eV.", "The remaining notes are on the crystal's structure and ground state.", "Another structure of this formula, one from Alexandria in space group I4/mmm, lies 44 meV per atom below the crystal."]}, "run_times": {"this_property": ["Our DFT code, r²SCAN single point with density of states (8 atoms, 8×8×8 k-mesh, 15×15×15 k-mesh for the density of states): 48 s on 4 vCPUs (Intel Xeon)."]}}